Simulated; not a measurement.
{"film": "amorphous InGaZnO₄", "defect": "an added water molecule", "series": "Water molecules in amorphous InGaZnO₄, from site to site", "method": "Plane-wave PAW DFT in our DFT code, at the one k-point (¼, ¼, ¼) and at the film's own fixed lattice. r²SCAN found the structures, with the middle of a smooth cutoff at 330 eV in the searches and then at 540 eV. HSE06, DD-PBE0 and HISS are single points at those structures, at 510 eV. DD-PBE0 has 1/ε∞ = 0.276 of exact exchange, by the film's calculated ε∞, and HISS is a double range-separated hybrid. An even number of electrons was relaxed without spin, and then tested for a lower magnetic state in r²SCAN, but not in the hybrids. \"HSE06, relaxed\" is no single point, but has each structure converged again in HSE06. At each charge DFT relaxed starting structures about the site. Where a first round of those gave a form of the wanted sort, with an even number of electrons, a learned potential proposed more. The lowest form of that sort was taken, which needn't be the lowest in the cell. Where hops were searched, it then settled, step by step, into any lower minimum that it reaches with its charge kept, either over less than 0.2 eV or, if that minimum is no hop away, by a way no higher than its lowest hop. The film wasn't annealed about it. Only the neutral molecule was searched, whole or split into two hydroxyls. For those, each H in turn was also tried on every O within 6 Å of the chosen one, so they needn't be neighbours. The first starts lay within about 3.5 Å of the chosen O, and were followed wherever they relaxed to. No dispersion correction was added, which would lower a molecule's energy in the film. Its turning and rattling are treated as harmonic vibrations, which is crude in a wide void. A formation energy counts from the free molecule at rest. The edges are from a 2×2×2 mesh through Γ. Electrons that spread over more than a quarter of the atoms are the band's, and give no value. Atoms' charges and spins, lengths and harmonic wavenumbers are r²SCAN's, the last with all but the defect's own atoms held. A free energy adds the ideal gases, those atoms' modes and an O₂'s spin states, less the chosen O's three modes for each O of the film that those atoms include or replace, and no other change in the film's vibrations or edges. To see whether the glass itself had relaxed, each of r²SCAN's forms was undone and relaxed, which can miss a gain. A form one hop away wasn't, and may include one. It's the end of a hop that was recorded, and others may end lower. In, Ga and Zn count as bonded to O, F or N within 2.65, 2.35 and 2.5 Å, and to Cl within 0.35 more. Two anions are bonded within 2.1 Å, or 2.3 with Cl. A metal's count of O leaves out an added O₂. Its bond to O is broken or made if it passes that length by 0.15 Å on both sides. Coordinates are in Å from the middle of the defect's anions, or from the O that has most of a lone hole, as are a form's distances to the chosen site and to other forms. The film's change leaves out any atom that is added or taken out, with its bonds.", "film's_making": "The film is modelled by 8 cubic, periodic and stoichiometric cells of 168 atoms, with no surface and no hydrogen of their own. A learned potential cooled each from a melt, at 10 K/ps from 1,900 to 700 K, at no pressure. r²SCAN relaxed the cells to zero pressure, though a cube keeps a shear stress of about 1 GPa, and aged them: it put a vacancy (neutral, and +2) or a proton at each O, or a hydride beside each metal atom, relaxed, undid that and relaxed again, and kept any form that was over 0.04 eV lower with no O–O or metal–metal bond. A wider search can still find lower ones. A sputtered or ALD film isn't made so, and its structure may differ.", "known_errors": "At 30 sites of ten such defects in three compositions, r²SCAN's search was repeated with up to twice the starts and other random shakes. Of their 55 forms, 51 kept their energy within 0.05 eV. The other four differed by 0.3 to 0.5 eV (20 to 35% of r²SCAN's mean gap), two each way, so a search can miss a lower form. In cells four times as large, relaxed again in r²SCAN at the lower cutoff and with no new search, 55 formation energies moved by 0.13 eV, and 39 levels by 0.12 (root mean squares; both about 9% of that gap). Those of charged added O, of two holes and of two trapped electrons moved by up to 0.5. At the same structures, 16 r²SCAN levels differed in VASP by 0.04 eV, and 47 formation energies by 0.08 (root mean squares; 3 and 6% of that gap).", "lab_check": "No energy or level of this defect in an amorphous film was compared with a measurement, so those and their trends with composition are unchecked. In crystals, the enthalpies of making Zn(OH)₂, GaOOH and In(OH)₃ from their metals' oxides and water vapour were compared with measured ones, at 298 K and with r²SCAN's harmonic modes. HSE06's were 20% off (0.14 eV for each H₂O; a root mean square), within our bar of 0.2 eV, DD-PBE0's 19%, HISS's 18% and r²SCAN's 6%. HSE06's changes between metals were off by 97% of the measured changes (0.2 eV), which misses our bar of 50%, mostly as it binds GaOOH's water too weakly. The other hybrids' were about as far off, and r²SCAN's by 25%.", "cell": {"atoms": "In24 Ga24 Zn24 O96", "side_Å": 12.93, "film's_density_g/cm³": 5.84}, "site": "cell 2, site 86, an O that was chosen beside its cell's widest void", "cell's_gap_eV": {"r²SCAN": 1.43, "HSE06": 2.58, "DD-PBE0": 3.53, "HISS": 3.49, "HSE06, relaxed": 2.64}, "charges": [{"charge": "0", "starting_structures": "170", "it_is": "two hydroxyls", "its_anions": [{"atom": "O", "its_metals_(and_how_many_O_each_has)": "Zn at 1.92 Å (4 O), In at 2.11 Å (6 O), Zn at 2.24 Å (5 O)", "Bader_charge_e": -1.27}, {"atom": "O", "its_metals_(and_how_many_O_each_has)": "Ga at 1.96 Å (5 O), Zn at 2.17 Å (5 O), Ga at 2.20 Å (5 O)", "Bader_charge_e": -1.29}], "hydrogen": [{"nearest_O_Å": 0.979, "next_O_Å": 1.85, "between_those_O_Å": 2.82, "nearest_O's_metals": "Ga at 1.96 Å (5 O), Zn at 2.17 Å (5 O), Ga at 2.20 Å (5 O)", "other_H_Å": 5.408, "Bader_charge_e": 0.6}, {"nearest_O_Å": 0.974, "next_O_Å": 1.85, "between_those_O_Å": 2.58, "nearest_O's_metals": "Zn at 1.92 Å (4 O), In at 2.11 Å (6 O), Zn at 2.24 Å (5 O)", "other_H_Å": 5.408, "Bader_charge_e": 0.6}], "from_the_chosen_site_Å": 3.12, "film's_change": {"furthest_move": "O by 1.28 Å", "move_over_0.5_Å": "5 O, 3 Zn, 2 In and 1 Ga", "bonds_broken": "1 In–O, 2 Ga–O and 1 Zn–O", "bonds_made": "2 In–O, 1 Ga–O and 3 Zn–O"}, "atoms_within_3.5_Å_xyz": "O -0.75 -0.94 -0.71; Ga -0.18 -1.21 1.04; O -0.38 1.88 0.02; Zn 1.42 1.33 -0.07; Ga -1.74 0.69 -0.58; O 1.15 0.04 1.60; O 1.96 -0.07 -1.27; O -1.96 0.07 1.27; Zn 0.50 -1.56 -2.08; H -1.75 0.88 1.79; H 1.87 0.27 -2.18; O 0.88 -2.77 0.89; O -1.70 1.50 -2.28; O -0.90 -1.94 2.66; O 0.57 -0.10 -3.45", "its_own_atoms'_wavenumbers_cm⁻¹": [3555, 3429, 1049, 1019, 845, 698, 554, 487, 383, 327, 269, 260], "formation_energy_eV": {"r²SCAN": -1.18, "HSE06": -0.86, "DD-PBE0": -0.91, "HISS": -1.07, "HSE06, relaxed": -0.84}, "to_add_for_a_free_energy_eV": {"against": "0.01 bar of H₂O"}, "lowest_form_of_the_other_sort": {"it_is": "a whole molecule", "its_anions": [{"atom": "O", "its_metals_(and_how_many_O_each_has)": "Ga at 2.07 Å (5 O)", "Bader_charge_e": -1.3}], "hydrogen": [{"nearest_O_Å": 1.008, "next_O_Å": 1.66, "between_those_O_Å": 2.64, "nearest_O's_metals": "Ga at 2.07 Å (5 O)", "other_H_Å": 1.647, "Bader_charge_e": 0.64}, {"nearest_O_Å": 0.995, "next_O_Å": 1.7, "between_those_O_Å": 2.67, "nearest_O's_metals": "Ga at 2.07 Å (5 O)", "other_H_Å": 1.647, "Bader_charge_e": 0.64}], "from_the_chosen_site_Å": 1.92, "film's_change": {"furthest_move": "O by 0.81 Å", "move_over_0.5_Å": "2 O and 1 Zn", "bonds_made": "2 Ga–O and 2 Zn–O"}, "atoms_within_3.5_Å_xyz": "O 0.00 0.00 0.00; H -0.16 -0.90 0.38; H -0.64 0.18 -0.75; Ga 0.09 1.39 1.53; O 0.37 -0.09 2.60; O -1.59 0.91 -1.90; O -0.28 -2.59 0.61; O 0.29 2.69 -0.11; Zn 2.71 -0.87 -0.31; O -1.70 1.91 1.57; O 2.52 0.73 -1.47; Ga 0.27 -2.92 -1.12; O 1.87 -2.01 -1.65; Ga 1.71 2.38 -1.32; In -1.77 2.69 -0.60; O -3.20 -0.81 0.36; Zn -2.11 -2.14 1.42; O 3.22 0.04 1.28", "its_own_atoms'_wavenumbers_cm⁻¹": [3115, 2887, 1613, 1050, 927, 812, 350, 288, 208], "formation_energy_eV": {"r²SCAN": -0.78, "HSE06": -0.38, "DD-PBE0": -0.38, "HISS": -0.3, "HSE06, relaxed": -0.39}, "to_add_for_a_free_energy_eV": {"against": "0.01 bar of H₂O", "100 °C": 0.85}}}], "two_hydroxyls_over_the_whole_molecule_eV": {"r²SCAN": -0.39, "HSE06": -0.47, "DD-PBE0": -0.53, "HISS": -0.77, "HSE06, relaxed": -0.45}, "note_on_the_runs": "A run of rough relaxations has up to four, with the time of all and the steps of the longest.", "run_times": ["rough r²SCAN relaxations of a search, in our DFT code, 48 runs (168 to 171 atoms): 65 to 3,615 s each on 4 vCPUs (AMD EPYC, Intel Xeon).", "relaxations with a learned potential, and not DFT (171 atoms): 6 s on one shared H100.", "r²SCAN relaxation and single point, in our DFT code, 5 runs (168 to 171 atoms): 148 to 583 s each on 8 vCPUs (AMD EPYC, Intel Xeon).", "single points in HSE06, DD-PBE0, HISS, with the search for lower states, in our DFT code, 3 runs (168 to 171 atoms): 45 to 53 s each on one H100.", "HSE06 relaxation and single point, in our DFT code, 2 runs (171 atoms): 29 to 32 s each on one H100.", "r²SCAN force constants by finite differences, in our DFT code, 3 runs (168 to 171 atoms): 194 to 2,490 s each on 8 vCPUs (AMD EPYC, Intel Xeon).", "the molecule H₂O in each method, with its modes, in our DFT code (3 atoms): 145 s on 8 vCPUs (AMD EPYC).", "HSE06 relaxation and single point, in our DFT code (168 atoms): 28 s on one H200.", "single points in r²SCAN, HSE06, DD-PBE0, HISS, with the search for lower states, in our DFT code (168 atoms): 114 s on one H200.", "single points in HSE06, with the search for lower states, in our DFT code (168 atoms): 34 s on one H200."]}